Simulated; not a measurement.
{"formula": "Mg4RhPd3", "space_group": "R-3m", "property": "Bader charges", "method": {"name": "r²SCAN, with Bader's analysis of the density", "program": "our DFT code", "known_error": "In our tests on over 100 crystals, our DFT code's and VASP's mean charges of an element differed by 0.01 e in the median, and by about 0.3 e at most, in perchlorates, where our DFT code's match a calculation with all the electrons."}, "notes": ["A Bader charge is not an oxidation state: in a salt it's usually smaller, and in an alloy it also counts how the atoms share the space.", "Our own script averages the atoms' charges, and gives any maximum of the density on a bond between two like atoms of a non-metal or metalloid to those atoms.", "Electrons between the atoms, as in an electride, count as an atom's unless the density has a maximum there."], "values": {"mean_charges_e": {"Mg": 1.58, "Rh": -1.74, "Pd": -1.53}, "mean_basin_volumes_Å3": {"Mg": 5.4, "Rh": 26.0, "Pd": 25.0}}, "structure": {"cell": {"a": 4.429, "c": 21.656}, "sites": [["Mg", "6c", 0, 0, 0.1235], ["Mg", "6c", 0, 0, 0.3736], ["Rh", "3a", 0, 0, 0], ["Pd", "3b", 0, 0, 0.5], ["Pd", "6c", 0, 0, 0.2493]], "relaxed_in": "r²SCAN", "starting_structure": "a calculated one from the Alexandria database"}, "ground_state": {"method": "r²SCAN", "program": "our DFT code", "energy_above_hull_meV_per_atom": 2, "magnetic_order": "none"}, "run_times": {"this_property": ["Our DFT code, r²SCAN single point with Bader charges (8 atoms, 864 k-points): 21 s on 4 vCPUs (AMD EPYC)."]}}